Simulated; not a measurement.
{"material": "amorphous Si₇₁P₂₉ oxide", "nominal_atomic_percent": {"O": 68.2, "P": 9.22, "Si": 22.58}, "how_its_cells_were_made": "The learned potential PET-MAD-S 1.6 cooled 6 melts of about 101 atoms (starting temperature 4200 to 4500 K) at 92 to 99 K/ps, with its pressure corrected to DFT's, to 45% of their starting temperature, and then to 300 K in a few ps. VASP, in r²SCAN+rVV10 without spin, then relaxed each glass's atoms and volume at 0 K. Springs kept the hot anions from pairing. So fast a quench leaves more disorder than a real glass has, and the composition may really crystallise or unmix.", "cell": "Number 2 of 6. One cell's values scatter about the glass's.", "atoms_in_the_cell": {"O": 66, "P": 8, "Si": 23}, "structure": {"method": "A learned potential's quench, last relaxed in r²SCAN+rVV10 by our DFT code.", "cubic_cell_side_angstrom": 10.912, "positions_angstrom": {"O": [[2.43, 7.98, 0.65], [1.75, 10.88, 10.02], [9.5, 5.84, 2.34], [9.12, 5.6, 10.59], [6.52, 7.98, 7.54], [4.96, 9.83, 6.97], [2.36, 3.82, 1.95], [2.32, 4.55, 7.94], [6.71, 0.78, 3.2], [2.55, 10.17, 5.76], [0.16, 9.34, 0.52], [2.09, 10.38, 3.14], [8.57, 3.64, 6.45], [9.09, 8.25, 3.26], [4.19, 5.37, 0.9], [5.6, 7.9, 2.5], [5.87, 4.34, 6.26], [4.68, 10.62, 4.65], [9.79, 8.17, 6.64], [2.73, 3.46, 10.64], [0.06, 5.17, 9.07], [8.66, 10.24, 7.76], [10.39, 6.51, 4.59], [9.05, 0.09, 5.18], [3.46, 4.03, 5.11], [7.35, 7.35, 0.41], [0.34, 6.82, 10.82], [0.14, 4.14, 6.71], [7.08, 5.75, 9.13], [2.01, 1.97, 4.13], [7.09, 9.73, 5.76], [3.33, 0.37, 7.92], [8.79, 7.84, 9.13], [4.39, 0.1, 10.37], [6.54, 3.74, 10.63], [4.06, 6.04, 6.79], [10.88, 9.3, 8.77], [10.85, 0.53, 3.58], [4.89, 7.78, 10.83], [8.97, 2.72, 10.33], [6.31, 9.75, 0.65], [8.98, 2.04, 3.49], [0.26, 4.4, 0.6], [7.22, 1.36, 6.59], [0.9, 6.61, 6.87], [3.31, 8.2, 3.88], [6.88, 2.94, 4.73], [10.09, 2.06, 8.13], [10.05, 0.46, 10.07], [4.6, 0.1, 1.93], [4.75, 4.56, 8.94], [0.49, 7.51, 2.48], [10.47, 2.04, 5.54], [4.5, 2.11, 3.55], [4.65, 2.91, 1.14], [6.32, 1.29, 0.42], [0.93, 8.57, 4.96], [3.07, 6.49, 9.35], [3.91, 1.65, 6.03], [3.26, 8.96, 9.22], [7.03, 3.08, 2.03], [5.53, 8.06, 5.21], [0.6, 2.42, 10.13], [6.82, 3.16, 8.14], [4.81, 5.94, 4.19], [1.21, 1.66, 1.57]], "P": [[10.63, 5.46, 10.55], [9.9, 7.03, 3.12], [5.36, 0.03, 0.61], [6.03, 8.82, 6.46], [9.82, 1.18, 4.47], [6.15, 2.82, 0.82], [3.5, 4.1, 0.95], [10.08, 1.98, 9.72]], "Si": [[3.62, 5.45, 8.24], [7.36, 2.24, 3.43], [3.15, 10.54, 9.28], [4.79, 7.53, 3.88], [8.03, 6.71, 9.99], [0.05, 7.48, 5.75], [9.97, 3.01, 6.79], [3.87, 0.02, 6.33], [1.32, 3.04, 0.61], [7.0, 3.09, 6.44], [3.44, 2.48, 4.74], [0.85, 7.95, 1.0], [1.43, 0.95, 3.02], [6.32, 4.33, 9.07], [0.29, 10.2, 10.07], [6.04, 8.08, 0.96], [7.96, 10.88, 6.44], [5.11, 0.61, 3.46], [9.48, 8.85, 8.06], [0.89, 5.19, 7.63], [4.62, 5.09, 5.57], [2.25, 9.31, 4.42], [3.4, 7.75, 10.28]]}}, "density": {"method": "The volume that VASP's r²SCAN+rVV10 gave after the learned potential's quench.", "known_error": "It was 4% from the measured density (root mean square) in 45 oxide glasses and dense films.", "g_per_cm3": 2.49}, "thermal_conductivity": {"method": "Calculated by the harmonic theory of Allen and Feldman, in r²SCAN+rVV10 without spin, by our plane-wave PAW DFT code. That relaxed the cell's atoms again at its volume, to 0.003 eV/Å, and found its force constants by perturbation theory, at 500 eV and Γ. They were interpolated to 4×4×4 wavevectors, with the long-ranged forces of the Born charges. A mode's diffusivity sums its couplings to the others by the heat flux, and we gave that sum's delta function a Gaussian's standard deviation of 1.6 meV, which is four spacings of the lower half of the modes. The modes have Bose–Einstein statistics, and the structure is frozen at every temperature. Anharmonicity, the long free paths of sound waves, any electrons' heat and a film's interfaces are left out.", "known_error": "It usually reads low, and it failed its check on films. For about 55 bulk oxide glasses at room temperature, it gave a median 0.8 of the measured value, and 0.65 to 1.1 for eight in ten. About a quarter of those were measured as diffusivities, which we multiplied by our own heat capacities. For 19 oxide and nitride films the median was 0.8 too, but that range was 0.5 to 1.6, and it predicted the changes between one laboratory's films no better than assuming none. In–Zn and In–Ga–Zn oxides read 0.45 to 0.75, and no oxide of Hf or Zr could be checked. Other temperatures are nearly unchecked, and the cold values can be much lower still, as Si₃N₄'s was at 100 K.", "at_300_k_w_per_m_k": 0.924, "along_x_y_and_z_at_300_k_w_per_m_k": [0.88, 0.874, 1.02], "by_temperature_w_per_m_k": {"100 K": 0.44, "150 K": 0.623, "200 K": 0.755, "250 K": 0.851, "300 K": 0.924, "400 K": 1.02, "500 K": 1.09, "600 K": 1.13}}, "dielectric_response": {"method": "Perturbation theory in r²SCAN+rVV10 by our DFT code, on a shifted 2×2×2 mesh, with the ions' part from the harmonic modes at Γ. One soft mode can dominate that part in a cell.", "known_error": "These weren't themselves checked against measurements. In 356 oxide cells both constants were a median 2% above those of a method in VASP, whose static constant erred by about 25% against measured oxides. That one was 1.6 to 1.8 times too high for five of nine films with much La or Zr, and only 0.4 to 0.6 of the four highest measured constants, those of Nb₂O₅, SrTa₂O₆, LaLuO₃ and a bismuth borate.", "electronic_dielectric_constant": 2.32, "static_dielectric_constant": 4.75, "mean_born_charges_e": {"O": -1.6, "P": 3.53, "Si": 3.37}}, "run_times": ["r²SCAN+rVV10 relaxation, perturbation theory with a field and Allen–Feldman sums in our DFT code (97 atoms): 415 s on 16 vCPUs (AMD EPYC)."]}